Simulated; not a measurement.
{"formula": "Ag5AuSe3", "space_group": "P-1", "property": "electric field gradients and quadrupole couplings", "method": {"name": "r²SCAN", "program": "dft", "known_error": "These runs use's own PAW data, which differ from the ground state's."}, "notes": ["The gradients are for atoms at rest. Vzz is the tensor's principal value of largest size. A coupling is the size of eQVzz/h, for the isotope's tabulated quadrupole moment Q (Stone, IAEA, INDC(NDS)-0833, 2021). A site's number counts its element's sites in the structure's order.", "Spin–orbit coupling is left out, which can move the gradients at and beside Au. In our tests it moved some heavy elements' by next to nothing, and Bi's in Bi₂Se₃ by over half.", "The remaining notes are on the crystal's structure and ground state.", "r²SCAN puts Cu's and Ag's filled d levels too high, so such a compound's gap is typically 0.6 to 1.1 eV too narrow, and can close."], "caution": "Some of these results are doubtful; see the notes after them.", "structure": {"cell": {"a": 6.141, "b": 7.908, "c": 9.223, "alpha": 108.57, "beta": 94.65, "gamma": 109.69}, "sites": [["Ag", "2i", 0.0466, 0.6114, 0.397], ["Ag", "2i", 0.0673, 0.6538, 0.9392], ["Ag", "2i", 0.2453, 0.9677, 0.2532], ["Ag", "2i", 0.3916, 0.3204, 0.5318], ["Ag", "2i", 0.3894, 0.2966, 0.005], ["Au", "2i", 0.1103, 0.8594, 0.7098], ["Se", "1a", 0, 0, 0], ["Se", "1b", 0, 0, 0.5], ["Se", "2i", 0.3463, 0.6562, 0.1999], ["Se", "2i", 0.3851, 0.6818, 0.712]], "relaxed_in": "r²SCAN", "starting_structure": "a calculated one from the Alexandria database"}, "values": {"sites": {"Ag1": {"Vzz_1e21_V_per_m2": 6.23, "asymmetry": 0.35}, "Ag2": {"Vzz_1e21_V_per_m2": 5.29, "asymmetry": 0.54}, "Ag3": {"Vzz_1e21_V_per_m2": -5.32, "asymmetry": 0.39}, "Ag4": {"Vzz_1e21_V_per_m2": 3.14, "asymmetry": 0.8}, "Ag5": {"Vzz_1e21_V_per_m2": -6.03, "asymmetry": 0.55}, "Au": {"Vzz_1e21_V_per_m2": 24.6, "asymmetry": 0.48, "Vzz_axis": "at 85° to its shortest bond (to Se)", "isotope": "197Au", "quadrupole_coupling_size_MHz": 325, "highest_NQR_line_MHz": 169}, "Se1": {"Vzz_1e21_V_per_m2": -17.2, "asymmetry": 0.87}, "Se2": {"Vzz_1e21_V_per_m2": 28.6, "asymmetry": 0.23}, "Se3": {"Vzz_1e21_V_per_m2": -6.88, "asymmetry": 0.96}, "Se4": {"Vzz_1e21_V_per_m2": 12.0, "asymmetry": 0.17}}}, "ground_state": {"method": "r²SCAN", "program": "dft", "energy_above_hull_meV_per_atom": 99, "magnetic_order": "none"}, "notes_on_the_results": {"notes": ["By Löwdin's projections in the DFT code, Au's d orbitals hold 9.77 electrons, and dxy + dx²−y² − (dxz + dyz)/2 − dz² is −0.05, with z along the axis of Vzz. These counts move charge from anions to cations, so they compare only between sites with like neighbours, and to about 0.03 electron. A positive imbalance makes Vzz more positive, but uneven p orbitals, which aren't counted, often outweigh it.", "The gradient at Au is less sure than the known error says. Those of linear gold(I) were 11 to 38% too small, and those of square-planar gold(III) up to 1.9 mm/s off, most of all where the measured one is near zero.", "At Ag1, Ag2, Ag3, Ag4, Ag5, Se1, Se2, Se3 and Se4, a coarser mesh of k-points may change the gradient by up to a quarter, or by 0.04 × 10²¹ V/m² where it is small.", "Where the asymmetry is near 1, Vzz's sign and axis say little."]}, "run_times": {"this_property": ["r²SCAN single point with electric field gradients (18 atoms, 528 k-points): 2.3 min on 16 vCPUs (Intel Xeon).", "r²SCAN single point with electric field gradients on a coarser k-mesh as a check (18 atoms, 240 k-points): 2.0 min on 16 vCPUs (Intel Xeon).", "r²SCAN single point (18 atoms, 240 k-points): 1.8 min on 16 vCPUs (Intel Xeon).", "Together these used 99 vCPU-minutes."]}}